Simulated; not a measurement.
{"formula": "In2Te2S", "space_group": "I4_1md", "property": "large polarons", "method": {"name": "r²SCAN+rVV10, by Fröhlich's model and Feynman's solution of it, from the band masses, the Born charges and the vibrations at Γ, with the response to a field in r²SCAN", "program": "dft", "known_error": "In our tests on six simple semiconductors and halides, the electrons' coupling lay within 20% of the value that follows from measurements in five (listed by Devreese, arXiv:cond-mat/0004497) and was half of it in CuCl (whose measured phonon we took from memory), and holes, edges of d or f bands and compounds of Pb, Bi or Po weren't tested."}, "notes": ["Spin–orbit coupling is left out. Where an edge is made of the levels of In or Te, other than s levels, it can change that carrier's mass severalfold, and the other values change with the mass.", "Masses are in electron masses, at the polar phonons' energy from each band edge, and α is the Fröhlich coupling. The model leaves out short-range forces, which can trap a carrier whatever its α.", "Here k is in the reciprocal vectors of the cell that is given.", "The remaining notes are on the crystal's structure and ground state.", "The gap in r²SCAN+rVV10 is typically 20 to 30% too narrow, by our tests."], "caution": "Some of these results are doubtful; see the notes after them.", "values": {"electron_frohlich_coupling": 0.794, "electron_polaron_binding_meV": 15, "electron_polaron_mass_m_e": 0.27, "hole_frohlich_coupling": 1.24, "hole_polaron_binding_meV": 24, "hole_polaron_mass_m_e": 0.64, "mean_longitudinal_polar_phonon_meV": 19}, "structure": {"cell": {"a": 7.837, "c": 12.942}, "sites": [["In", "8b", 0, 0.2445, 0], ["Te", "8b", 0, 0.2363, 0.2163], ["S", "4a", 0, 0, 0.6443]], "relaxed_in": "r²SCAN+rVV10", "starting_structure": "a calculated one from the Alexandria database"}, "ground_state": {"method": "r²SCAN+rVV10", "program": "dft", "energy_above_hull_meV_per_atom": 126, "magnetic_order": "none"}, "notes_on_the_results": {"notes": ["ε∞ is 5.76 and ε₀ is 8.69, and 1/ε∞ − 1/ε₀, as a mean over directions, is 0.0585. The longitudinal polar modes that screen most lie between 6 and 43 meV. One mean stands for them only roughly.", "Electrons, at Γ: the conductivity mass is 0.23, and α uses ⟨√m⟩² = 0.23. Summed over the polar modes, α is 0.79, and with a mean phonon of 19 meV the length √(ħ/2mω) is 29.5 Å. The polaron is bound by 15.1 meV, and its mass is 0.27. Another valley at the zone-boundary point k = (0.5, 0, 0.5), 0.11 eV further from the gap, is left out.", "Holes, at Γ: the conductivity mass is 0.47, and α uses ⟨√m⟩² = 0.59, over 2 bands. Summed over the polar modes, α is 1.24, and with a mean phonon of 19 meV the length √(ħ/2mω) is 18.5 Å. The polaron is bound by 24.0 meV, and its mass is 0.64. With the band's anisotropy, the coupling is taken to add to the polaron's mass as α = 1.67 would in a round band. By direction and band, the masses run from about 0.12 to 4.6 or more, so one mass stands for them only roughly.", "In this method a strain lowers the structure's energy, so it is mechanically unstable, and these values are for it undistorted.", "With so narrow a calculated gap, ε∞ and a light band's mass can be far off, and the polarons' values with them.", "The remaining notes are on the crystal's structure and ground state.", "Another structure of this formula, one from Alexandria in space group C2/m, lies 61 meV per atom below the crystal."]}, "run_times": {"this_property": ["r²SCAN+rVV10 finite-difference Γ-point phonons with their ground state (10 atoms, 75 k-points): 70 s on 16 vCPUs (AMD EPYC).", "r²SCAN DFPT permittivity and Born charges with their ground state (10 atoms, 75 k-points, 6×6×6 k-mesh for the density and further k-points of its own for the field's response): 48 s on 16 vCPUs (AMD EPYC).", "r²SCAN+rVV10 single point with band energies (10 atoms, 3×3×3 k-mesh, bands at 49 k-points): 11 s on 16 vCPUs (AMD EPYC).", "r²SCAN+rVV10 single point with band energies, 3 runs (10 atoms, 3×3×3 k-mesh, bands at 5 k-points): 10 to 13 s each on 4 vCPUs (AMD EPYC), summing to 35 s.", "Together these used 37 vCPU-minutes."]}}